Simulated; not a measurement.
{"formula": "Ti2MoSn", "space_group": "P4/mmm", "property": "surface energy and work function", "of": {"face": "(1 0 0)", "terminations": ["MoSn, with 2 Ti at 1.68 Å beneath it as cut", "2 Ti, with MoSn at 1.68 Å beneath it as cut"]}, "method": {"name": "r²SCAN on a slab", "program": "dft", "known_error": "In our r²SCAN tests, work functions were 0.2 eV too low on average and up to 0.7 (37 faces of 16 crystals), and five elements' mean surface energies within 21% of measurement; compounds' are untested."}, "notes": ["The surface stress is rough: in our test on one face of a metal, it went from 0.8 to 1.9 N/m with the mesh and the thickness.", "The slab's two sides differ, so its energy and stress are their means, and any pair of numbers is in the order of the terminations.", "The slab is bare and stoichiometric. A learned potential (PET-OMat) chose its cut and starting positions, from which r²SCAN relaxed it, with its middle held. A reconstruction may have been missed, and no other thickness was tried.", "The values leave out spin–orbit coupling."], "structure": {"cell": {"a": 3.357, "c": 6.122}, "sites": [["Ti", "2g", 0, 0, 0.2269], ["Mo", "1c", 0.5, 0.5, 0], ["Sn", "1d", 0.5, 0.5, 0.5]], "relaxed_in": "r²SCAN", "starting_structure": "a calculated one from the Open Quantum Materials Database", "slab": {"atoms": 20, "thickness_A": 16.8, "surface_cell": {"a": 3.36, "b": 6.12, "gamma": 90.0}}}, "values": {"mean_surface_energy_J_per_m2": 2.25, "work_function_eV": [4.15, 3.67], "mean_tensile_surface_stress_averaged_over_directions_N_per_m": 1.6, "outer_atoms_move_out_from_slab_middle_A": [{"Mo": -0.27, "Sn": 0.13}, {"Ti": -0.11}]}, "ground_state": {"method": "r²SCAN", "program": "dft", "energy_above_hull_meV_per_atom": 36, "magnetic_order": "none"}, "notes_on_the_results": {"notes": ["The cut breaks 19.5 Ti–Mo (2.75 Å), 19.5 Ti–Sn (2.90 Å), 9.7 Ti–Ti (3.36 Å), 4.9 Mo–Mo (3.36 Å) and 4.9 Sn–Sn (3.36 Å) bonds per nm², for the two new faces together.", "Another cut of this face gives 2.06 J/m².", "Another cut of this face gives 2.12 J/m².", "The remaining notes are on the crystal's structure and ground state.", "The crystal lies 36 meV per atom above another structure of this formula, one built by analogy with a form of Ti₂NbSn, in space group Cmcm."]}, "run_times": {"this_property": ["The learned potential PET-OMat, first guess at the structure, which DFT may not use (4 atoms): 10 s on 4 vCPUs (AMD EPYC).", "The learned potential PET-OMat, screening and relaxations of candidate slabs, 3 runs (at most 112 atoms): from 21 s (1 face) to 2.3 min (14 faces) on 16 vCPUs (AMD EPYC), summing to 3.2 min.", "r²SCAN relaxation in a fixed cell, 3 runs (cell with vacuum): from 25 s (12 atoms, 121 k-points, 4 steps) to 4.8 min (24 atoms, 66 k-points, 5 steps) on 4 vCPUs (AMD EPYC), summing to 6.4 min.", "r²SCAN relaxation in a fixed cell, 3 runs (cell with vacuum): from 30 s (20 atoms, 66 k-points, 5 steps) to 61 s (40 atoms, 36 k-points, 6 steps) on 16 vCPUs, summing to 2.5 min.", "r²SCAN single point, 8 runs: from 19 s (4 atoms, 3,179 k-points) to 1.9 min (8 atoms, 1,700 k-points) on 4 vCPUs, summing to 6.5 min.", "r²SCAN single point, 4 runs: from 10 s (8 atoms, 1,620 k-points) to 55 s (40 atoms, 81 k-points, cell with vacuum) on 16 vCPUs, summing to 2.4 min.", "Together these used 3.0 vCPU-hours.", "These runs were for 6 cuts of its faces together."]}}